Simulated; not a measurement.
{"formula": "Ca2FeRhSn4", "space_group": "Amm2", "property": "plasma frequency and Fermi velocity", "method": {"name": "r²SCAN", "program": "The DFT code and BoltzTraP2 26.3.1", "known_error": "In our tests on 28 metals, its plasma frequencies missed the measured ones by 13% in the median and were mostly too high, most of all in the magnets Fe and FeSn, at 1.7 and 2.6 times the measured."}, "notes": ["BoltzTraP2 interpolated the bands from 505 irreducible k-points. The sums over the Fermi surface are at 300 K, without spin–orbit coupling. The plasma frequency is Drude's, unscreened. All electrons are taken to have one mean free path λ, which isn't calculated. Correlations that make electrons heavier are left out.", "These are the figures of the magnetic order that is given, and can change much with that order.", "The remaining notes are on the crystal's structure and ground state.", "r²SCAN puts the magnetic metals Cr, Fe and Co too low in energy beside many of their compounds, so one that has been made can seem unstable, most of all where that element is among its competing phases.", "A non-collinear magnetic order, of which none was calculated, may be lower.", "r²SCAN can give a metal moments that are too large, or that the real one lacks, and can choose the wrong order."], "values": {"plasma_frequency_eV": 3.62, "rms_fermi_velocity_1e5_m_per_s": 5.73, "resistivity_times_mean_free_path_1e-16_ohm_m2": 23.0, "lowest_plasma_frequency_eV": 3.21, "highest_plasma_frequency_eV": 3.9, "resistivity_times_mean_free_path_along_best_axis_1e-16_ohm_m2": 19.6, "resistivity_times_mean_free_path_along_worst_axis_1e-16_ohm_m2": 31.0, "spin_polarisation_of_current_percent": 41}, "structure": {"cell": {"a": 7.537, "b": 4.279, "c": 11.153}, "sites": [["Ca", "2a", 0, 0, 0], ["Ca", "2b", 0.5, 0, 0.1329], ["Fe", "2a", 0, 0, 0.2778], ["Rh", "2b", 0.5, 0, 0.8571], ["Sn", "4c", 0.205, 0, 0.7136], ["Sn", "4c", 0.2975, 0, 0.4244]], "relaxed_in": "r²SCAN", "starting_structure": "a calculated one from the Open Quantum Materials Database"}, "ground_state": {"method": "r²SCAN", "program": "dft", "energy_above_hull_meV_per_atom": 101, "magnetic_order": "ferromagnetic"}, "notes_on_the_results": {"notes": ["The plasma frequency is 3.90 eV along b, 3.73 along a and 3.21 along c, with a root mean square of 3.62.", "The resistivity times λ is 19.6 × 10⁻¹⁶ Ω m² along b, 21.2 along a and 31.0 along c, with a harmonic mean of 23.0.", "The mean plasma frequency is 3.04 eV for the majority spin and 1.97 eV for the minority spin, which add in squares. In these sums the two spins have 0.18 and 0.16 states per eV and atom, with root-mean-square velocities of 6.58 and 4.56 × 10⁵ m/s. With one relaxation time, the current's spin polarisation is 41%, in favour of the majority spin."]}, "run_times": {"this_property": ["r²SCAN single point with band energies, 5 runs (8 atoms, 768 k-points, spin-polarised): from 49 s (bands at 88 k-points) to 93 s (bands at 320 k-points) on 16 vCPUs, summing to 5.7 min.", "BoltzTraP2, band interpolation and Boltzmann transport, 3 runs (8 atoms, 10 bands): from 9 s (228 irreducible k-points) to 12 s (505 irreducible k-points) on 4 vCPUs (Intel Xeon), summing to 31 s.", "Together these used 93 vCPU-minutes."]}}